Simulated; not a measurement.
{"step": "SiN(CH3)2* + H* → HN(CH3)2* + Si*", "face": "Mo₃Si(110)", "about": "Part of a network of reactions for the thermal atomic layer deposition of Mo3Si on itself. The slab was cut from the crystal at rev-vdW-DF2's lattice (a = 4.891 Å), and is 6.7 Å thick, with its lowest 44% of atoms held and Si outermost. In rev-vdW-DF2 it had the lowest surface energy of 15 endings of 5 low-index faces that aren't polar, each in its smallest cell, at chemical potentials midway between those of the film's equilibria with its two neighbouring solids. In rev-vdW-DF2's tests of this slab with Cl, CO and an adatom, a finer k-mesh than the energies' moved an energy of adsorption by up to 0.008 eV (0.5%), a wider cell (where the site was the same) by 0.005 eV (0.3%), and more held layers by 0.05 eV (3.1%), where the percentages are of those energies' mean size.", "method": "Plane-wave PAW DFT in our DFT code. rev-vdW-DF2 made the structures and vibrations, from starts that learned potentials proposed, and r²SCAN+rVV10, optB88-vdW and RPBE are single points on those structures. optB88-vdW is close kin to rev-vdW-DF2, so their agreement shows little, and RPBE has no dispersion, so it binds large fragments too weakly. A star marks what is adsorbed. Each fragment is alone in its cell on a clean face, where a film that grows is crowded and rough. Energies are electronic, with no zero-point energy unless they say so. The slab is Mo48Si24, with its lowest 32 atoms held, in a cell of 1.35 nm² by 25 Å, with a dipole correction. Its k-mesh is 2×2 shifted for structures and 3×3 shifted for energies, which are extrapolated from a Gaussian smearing of 0.2 eV. Each energy had a search for lower electronic states. rev-vdW-DF2's also tested for a magnet, and the other methods have spin only where it found one. Wavenumbers are with the slab held still, so by the reduced mass the stretch of a bond to one of its atoms is too low, by up to about half where that atom is much the lighter. Reactants and products are each at their lowest found, and apart, from runs that aren't among those timed here. Atoms count as bonded within 1.22 times the sum of their covalent radii plus 0.1 Å, and hollows of different stacking aren't told apart.", "search": "The learned potential PET-MAD began 18 scans and 40 guesses with the bonds half made, and refined the lowest. Another learned potential climbed from 32 copies of the lowest tops. DFT tried 3 of the lowest paths, and a lower one may exist. Moves between sites and conformers are taken to be faster than the step. One calculator jumped between all these structures, which is the likely cause of any warning on its trajectory's energy.", "known_errors": ["Against 15 barriers of small molecules on Ru, Rh, Ir and NiAl, derived from measurements (three are those of functionals that match molecular beams, one of them RPBE), the mean absolute error was 0.41 eV (46% of the mean size) in rev-vdW-DF2, 0.50 (55%) in r²SCAN+rVV10, 0.35 (39%) in optB88-vdW and 0.16 (18%) in RPBE. On average rev-vdW-DF2 put the 7 from the gas 0.56 eV (77%) too low, the 5 splittings on the surface 0.29 eV (31%) too low and the 3 recombinations 0.28 eV (22%) too high. In rev-vdW-DF2, 29 differences between them of over 0.2 eV (0.87 on average) were 58% off, and 86% had the right sign. So rev-vdW-DF2 missed our pass mark (0.2 eV and 25%, with differences under 50% off and 85% right in sign). RPBE met it. Trends between faces are barely tested. No measured case had a halogen, a precursor or a large ligand, or was on Mo or a silicide.", "A random 162 steps were searched again on PET-MAD alone, about three times as hard and from another seed. In rev-vdW-DF2 its top was over 0.1 eV lower (about 14% of a typical barrier) in 24, and that much higher in 11. Only 10 of the lower ones were converged saddles that lead to the products, and those were at most 0.5 eV lower.", "As a test of the program alone, VASP made r²SCAN+rVV10 single points on the same structures for 1099 steps of smaller fragments without spin. Its barriers differed from our DFT code's by a mean 0.004 eV (0.6% of their mean size), and by at most 0.03."], "outcome": "The top is a saddle that was converged on DFT's forces, with a negative curvature along its mode. DFT relaxations from its two sides gave the structures before and after it. Those could stop at 0.05 eV/Å, so either may be a shelf and no true minimum.", "top_above_the_reactants_eV": {"rev-vdW-DF2": 1.19, "r²SCAN+rVV10": 1.29, "optB88-vdW": 1.15, "RPBE": 1.21, "range": "0.14 eV, 12% of their mean size (0.14 eV without RPBE)"}, "reaction_energy_eV": {"rev-vdW-DF2": -0.31, "r²SCAN+rVV10": -0.34, "optB88-vdW": -0.36, "RPBE": -0.43, "range": "0.12 eV, 33% of their mean size (0.05 eV without RPBE)", "signs": "agree"}, "rates": {"about": "By transition-state theory, at kT/h over the highest in free energy of the top and the two sides, with no tunnelling, diffusion or count of equivalent paths. Where two fragments meet, a constant is per site, and is to be multiplied by both coverages. The adsorbate's atoms vibrate harmonically on a rigid slab, with imaginary modes and those under 50 cm⁻¹ raised to that, which understates the entropy of what is loosely bound.", "°C": [200, 300, 400], "forward": {"rev-vdW-DF2_zero_point_change_to_the_top_eV": -0.12, "rev-vdW-DF2_prefactor_over_the_top_at_300_°C_per_s": "2.2e+13", "log10_rate_constant_per_s": {"rev-vdW-DF2": [1.8, 3.9, 5.3], "r²SCAN+rVV10": [0.7, 3.0, 4.6], "optB88-vdW": [2.2, 4.2, 5.7], "RPBE": [1.6, 3.7, 5.2], "range": [1.5, 1.2, 1.1], "range_without_RPBE": [1.5, 1.2, 1.1]}}, "backward": {"rev-vdW-DF2_zero_point_change_to_the_top_eV": -0.26, "rev-vdW-DF2_prefactor_over_the_top_at_300_°C_per_s": "4.8e+12", "log10_rate_constant_per_s": {"rev-vdW-DF2": [-0.6, 1.8, 3.5], "r²SCAN+rVV10": [-2.0, 0.7, 2.5], "optB88-vdW": [-0.7, 1.7, 3.4], "RPBE": [-2.1, 0.6, 2.4], "range": [1.5, 1.2, 1.1], "range_without_RPBE": [1.4, 1.1, 1.0]}}}, "in_rev-vdW-DF2": {"apart": {"SiN(CH3)2*": "N to 1 Si; Si to 3 Mo and 2 Si", "H*": "H to 3 Mo", "HN(CH3)2*": "N to 1 Mo", "Si*": "Si to 3 Mo and 1 Si"}, "along_the_path": {"before": {"eV_against_the_top_on_the_structures_mesh": -0.85, "parting_N5–Si10_Å": 2.11, "forming_N5–H11_Å": 3.1, "bonded": "N to 1 Si; Si to 2 Mo and 2 Si; H to 3 Mo"}, "top": {"eV_against_the_top_on_the_structures_mesh": 0.0, "parting_N5–Si10_Å": 3.33, "forming_N5–H11_Å": 1.58, "bonded": "N to 1 Si; Si to 2 Mo and 2 Si; H to 1 Mo"}, "after": {"eV_against_the_top_on_the_structures_mesh": -1.09, "parting_N5–Si10_Å": 3.29, "forming_N5–H11_Å": 1.04, "bonded": "N to 1 Si; Si to 2 Mo and 2 Si"}}, "at_the_top": {"bonds_to_the_slab_Å": {"N5–Si(s)": [1.86], "Si10–Si(s)": [2.4, 2.61], "Si10–Mo(s)": [2.58, 2.61], "H11–Mo(s)": [2.14]}, "own_bonds_Å": {"C1–N5": 1.46, "N5–C6": 1.46}, "bader_charge_e": -0.74, "bader_charges_e": {"C1": 0.31, "N5": -1.27, "C6": 0.31, "Si10": -0.14}, "work_function_eV": {"clean": 4.7, "with_it": 4.4}, "d_band_centre_of_the_bonded_atoms_when_clean_eV": -0.32, "largest_move_of_a_slab_atom_Å": 0.15, "wavenumbers_cm-1": "1209i 78 115 149 157 209 216 233 267 270 302 332 495 644 841 896 1021 1060 1116 1140 1208 1374 1398 1409 1421 1427 1441 2886 2902 2943 2959 2966 2997", "structure_Å": "C1 0.00 0.00 2.44; H2 0.32 0.69 3.24; H3 -0.77 0.51 1.85; H4 -0.43 -0.91 2.89; N5 1.13 -0.37 1.58; C6 2.17 -1.07 2.33; H7 2.67 -0.39 3.04; H8 1.74 -1.92 2.88; H9 2.93 -1.46 1.63; Si10 1.55 2.93 1.48; H11 0.61 -1.18 0.32; Si(s) 1.64 0.69 0.14; Mo(s) 0.05 2.60 -0.58; Mo(s) 3.19 2.81 -0.55; Si(s) 1.60 4.83 0.02; Mo(s) 1.62 -1.52 -1.54"}}, "run_times": ["a search for a fragment's poses with the learned potential PET-MAD (82 atoms): 632 s on 16 vCPUs (Intel Xeon).", "a search for a step's saddles with the learned potential PET-MAD (83 atoms): 1,713 s on 16 vCPUs (AMD EPYC).", "rev-vdW-DF2 search for a saddle and its ends in our DFT code, with the learned potential PET-MAD choosing the steps, 2 runs (83 atoms): 745 to 1,023 s each on 16 vCPUs (AMD EPYC).", "rev-vdW-DF2 relaxation of a slab in our DFT code (72 atoms): 31 s on 16 vCPUs (AMD EPYC).", "rev-vdW-DF2 single point on a slab in our DFT code, with a search for lower electronic states, 3 runs (72 to 83 atoms): 15 to 679 s each on 16 vCPUs (AMD EPYC, Intel Xeon).", "r²SCAN+rVV10 single point on a slab in our DFT code, with a search for lower electronic states, 2 runs (72 to 83 atoms): 108 to 350 s each on 16 vCPUs (AMD EPYC, Intel Xeon).", "optB88-vdW single point on a slab in our DFT code, with a search for lower electronic states, 2 runs (72 to 83 atoms): 43 to 80 s each on 16 vCPUs (AMD EPYC, Intel Xeon).", "RPBE single point on a slab in our DFT code, with a search for lower electronic states, 2 runs (72 to 83 atoms): 35 s each on 16 vCPUs (AMD EPYC).", "searches for saddles and their ends with a learned potential, and not DFT (83 atoms): 31 s on one shared H100.", "rev-vdW-DF2 force constants of an adsorbate by finite differences in our DFT code, 2 runs (83 atoms): 424 to 536 s each on 16 vCPUs (AMD EPYC)."]}